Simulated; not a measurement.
{"formula": "Na2EuMgSb2", "space_group": "Pmc2_1", "property": "magnetic ordering temperature, exchange couplings and magnons", "method": {"name": "r²SCAN+U (U = 5.4 eV on Eu) linear response, with a classical Monte Carlo", "program": "The DFT code and UppASD 6.0.2", "known_error": "It gave 0.5 to 2.9 times the measured one, and came within a quarter for none."}, "notes": ["These values belong to the calculated collinear order, which may well not be the real one, and another order would have others.", "The spins are turned slightly, with all the electrons free to relax, and the energy is mapped on E = −Σ J e·e over pairs of unit vectors, so a positive J favours parallel spins.", "The model leaves out anisotropy, which can hold a collinear order against a small gain.", "The Curie–Weiss temperature is much rougher than an ordering temperature, and can have the wrong sign where couplings compete.", "A coupling's neighbours are the number of such pairs that an atom of its first site has, on average.", "With the same couplings, quantum spins S would have mean-field and Curie–Weiss temperatures (S + 1)/S times as large as these classical ones.", "The model leaves out the spins' dipolar energy, which matters where they order at a few kelvin.", "With a U the couplings and magnons may still be too strong. Classical spins order too low, which can hide that in the temperature.", "The values leave out spin–orbit coupling.", "The remaining notes are on the crystal's structure and ground state.", "r²SCAN can make the volume of a compound of divalent Eu 5% too small.", "r²SCAN puts europium's filled 4f states too high, so the real gap may be much wider than r²SCAN's.", "The ground state's two gaps alone don't show whether spin–orbit coupling has inverted the bands.", "r²SCAN+rVV10 can choose the wrong magnetic order, or give one to a crystal that really has none."], "caution": "Some of these results are doubtful; see the notes after them.", "values": {"curie_temperature_K": null, "mean_field_temperature_K": null, "curie_weiss_temperature_K": -8.5, "model_keeps_the_order": false, "magnon_bandwidth_meV": null, "mean_spins_with_what_they_induce_μB": {"Eu": 7.0}, "chief_couplings": [{"pair": "Eu–Eu", "distance_Å": 4.07, "neighbours": 2, "J_meV": 0.84}, {"pair": "Eu–Eu", "distance_Å": 4.77, "neighbours": 2, "J_meV": 0.08}, {"pair": "Eu–Eu", "distance_Å": 6.27, "neighbours": 4, "J_meV": -0.93}, {"pair": "Eu–Eu", "distance_Å": 8.97, "neighbours": 2, "J_meV": 0.05}, {"pair": "Eu–Eu", "distance_Å": 9.23, "neighbours": 4, "J_meV": -0.07}, {"pair": "Eu–Eu", "distance_Å": 12.01, "neighbours": 2, "J_meV": -0.12}, {"pair": "Eu–Eu", "distance_Å": 12.01, "neighbours": 2, "J_meV": 0.0}]}, "structure": {"cell": {"a": 4.769, "b": 9.04, "c": 7.904}, "sites": [["Na", "2a", 0, 0.1628, 0], ["Na", "2b", 0.5, 0.0823, 0.3214], ["Eu", "2a", 0, 0.4453, 0.3578], ["Mg", "2b", 0.5, 0.3126, 0.7016], ["Sb", "2a", 0, 0.1634, 0.6074], ["Sb", "2b", 0.5, 0.3779, 0.0727]], "relaxed_in": "r²SCAN+rVV10", "starting_structure": "a guess, made by putting other elements into another crystal's structure, and relaxing or resizing it with learned potentials"}, "ground_state": {"method": "r²SCAN+rVV10", "program": "dft", "energy_above_hull_meV_per_atom": 0, "magnetic_order": "ferromagnetic", "kind_of_order_is_decided_in_this_method": false}, "notes_on_the_results": {"notes": ["Europium's couplings are weak, so they can be sensitive to the PAW data, to the U, and to the orbitals on which that acts, which here are orthogonalised pseudo-atomic ones.", "In this calculation it is an insulator.", "All of one atom's couplings add up to: Eu −2.21 meV. The model fades them out between 7 and 14 Å, and each sum is of the faded ones, though the chief couplings are given whole.", "Cooled in UppASD, the model ends in another collinear order, 3.8 meV per spin below this order. In that state the Eu–Eu pairs at 6.27 Å that are parallel in this order have a mean cosine of −1.00, and the Eu–Eu pairs at 9.23 Å that are parallel in this order have a mean cosine of −1.00.", "In a classical Monte Carlo (UppASD) the cooled state orders at 14 K, against 21 K in mean field. Since that state isn't the collinear order that was calculated, neither of its temperatures is given as a value. Couplings from small turns may not hold so far from the calculated order, so they suggest only that turning some spins would lower it. In one direction its order has next to no stiffness, since its layers or chains are hardly coupled or since couplings cancel, and a lone layer or chain of such spins never quite orders. So the Monte Carlo's figure is only an estimate: the temperature at which the order spreads across the finite sample that was simulated, or across one of its layers. Whether and where the real crystal orders would depend on its anisotropy and on quantum fluctuations, which are left out.", "The response is on a k-mesh of 108 points, with a smearing of 0.05 eV.", "The remaining notes are on the crystal's structure and ground state.", "The magnetic order is undecided, since the lowest states are too close to rank with confidence."]}, "run_times": {"this_property": ["r²SCAN+U single point (12 atoms, 54 k-points, spin-polarised, light settings): 49 s on 4 vCPUs (Intel Xeon).", "r²SCAN+U single point with exchange couplings (12 atoms, 108 k-points, spin-polarised): 11 min on 16 vCPUs (Intel Xeon).", "UppASD, classical Heisenberg Monte Carlo temperature scan with the model's ground state (2 spins and 68 couplings per cell, supercells of some thousands of spins): 2.5 min on 2 vCPUs (AMD EPYC).", "Together these used 3.1 vCPU-hours."]}}